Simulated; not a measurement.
{"formula": "Ti2VCo3", "space_group": "P4/mmm", "property": "magnetic ground state among collinear orders", "method": {"name": "r²SCAN", "program": "dft", "known_error": "On metals of V to Ni other than oxides and halides in our tests, it told rightly whether a magnet has a net moment or is an antiferromagnet in 82 of 96, made strong magnets' net moments 14% too large on average, and gave moments to 13 of 22 that have no magnetic order. Its competing phases and elements may have used any of our builds. Put on one zero, their energies agreed within 0.13 meV per atom in nine of ten, but about one magnetic run in fifty ended in another state."}, "notes": ["The moments are spins alone, and a site's is that within a sphere whose radius is about 0.4 of its atom's shortest bond.", "A label such as Co1 counts that element's sites, in the structure's order.", "The polarisation is averaged over about 0.1 eV.", "Moments that are too large can reverse the polarisation's sign, as they do in iron.", "r²SCAN puts the magnetic metals Cr, Fe and Co too low in energy beside many of their compounds, so one that has been made can seem unstable, most of all where that element is among its competing phases.", "In our tests r²SCAN made most magnetic metals' net moments too large, a few by over half. A weak moment can be several times too large, and even a large one may not be real."], "caution": "Some of these results are doubtful; see the notes after them.", "values": {"magnetic_order": "ferromagnetic", "kind_of_order_is_decided_in_this_method": true, "net_moment_μB_per_formula_unit": 3.89, "magnetisation_T": 0.59, "site_moments_μB": {"Ti": -0.28, "V": 0.74, "Co1": 1.33, "Co2": 1.48}, "spin_polarisation_at_fermi_level_percent": 62, "list_of_orders": [{"order": "parallel spins", "energy_meV_per_magnetic_atom": 0}, {"order": "spins opposed in none of the Co2–V pairs at 2.54 Å, none of the Co2–Co2 pairs at 2.87 Å, none of the V–V pairs at 2.96 Å and all of the Co1–Co2 pairs at 2.97 Å", "energy_meV_per_magnetic_atom": 44}, {"order": "spins opposed in half of the Co2–V pairs at 2.54 Å, all of the Co2–Co2 pairs at 2.87 Å, none of the V–V pairs at 2.96 Å and half of the Co1–Co2 pairs at 2.97 Å (0.5 μB on V)", "energy_meV_per_magnetic_atom": 65}]}, "structure": {"cell": {"a": 2.965, "c": 8.807}, "sites": [["Ti", "2g", 0, 0, 0.3288], ["V", "1a", 0, 0, 0], ["Co", "1d", 0.5, 0.5, 0.5], ["Co", "2h", 0.5, 0.5, 0.1628]], "relaxed_in": "r²SCAN", "starting_structure": "a calculated one from the Alexandria database"}, "ground_state": {"method": "r²SCAN", "program": "dft", "energy_above_hull_meV_per_atom": 4}, "notes_on_the_results": {"notes": ["By their coarse meshes of k-points, the list's energies can be several meV off.", "The opposed moments on Ti are too small to count in the order's name, and over 0.5 μB they would make it ferrimagnetic.", "This is the lowest state found from 15 collinear starts. The list's distances and energies, per V or Co atom, are from rougher runs with fewer k-points, on the structure relaxed from parallel spins. With the two compared states relaxed and with the full k-points, the best other state lies 40 meV per V or Co atom higher. The list leaves out further states, from +78 up."]}}